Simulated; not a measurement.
{"formula": "Sr5FeMo4O15", "space_group": "P1", "property": "magnetic ordering temperature, exchange couplings and magnons", "method": {"name": "r²SCAN linear response, with a classical Monte Carlo", "program": "The DFT code and UppASD 6.0.2"}, "notes": ["These values belong to the calculated collinear order, which may well not be the real one, and another order would have others.", "The spins are turned slightly, with all the electrons free to relax, and the energy is mapped on E = −Σ J e·e over pairs of unit vectors, so a positive J favours parallel spins.", "The response leaves out the U with which the crystal was relaxed.", "The model leaves out anisotropy, which can hold a collinear order against a small gain.", "The Curie–Weiss temperature is much rougher than an ordering temperature, and can have the wrong sign where couplings compete.", "A coupling's neighbours are the number of such pairs that an atom of its first site has, on average.", "An element's sites are numbered as they come in the structure.", "The remaining notes are on the crystal's structure and ground state.", "The gap in r²SCAN+U may be too narrow, but a U on Mo or W can also open a gap in a crystal that is really a metal.", "r²SCAN+U can choose the wrong magnetic order, or give one to a crystal that really has none.", "With a U, an order of the d orbitals can distort a crystal far more than it really does."], "caution": "Some of these results are doubtful; see the notes after them.", "structure": {"cell": {"a": 5.603, "b": 6.922, "c": 8.972, "alpha": 74.31, "beta": 71.9, "gamma": 89.58}, "sites": [["Sr", "1a", 0, 0, 0], ["Sr", "1a", 0.19, 0.7935, 0.6219], ["Sr", "1a", 0.4032, 0.6024, 0.2022], ["Sr", "1a", 0.6022, 0.3908, 0.8129], ["Sr", "1a", 0.7939, 0.1873, 0.4192], ["Fe", "1a", 0.5899, 0.8951, 0.8144], ["Mo", "1a", 0.0015, 0.4961, 0.0117], ["Mo", "1a", 0.2027, 0.2918, 0.6107], ["Mo", "1a", 0.396, 0.0948, 0.2111], ["Mo", "1a", 0.7965, 0.6952, 0.4115], ["O", "1a", 0.036, 0.5153, 0.4967], ["O", "1a", 0.0566, 0.9212, 0.2913], ["O", "1a", 0.0997, 0.3932, 0.8131], ["O", "1a", 0.2396, 0.3201, 0.0999], ["O", "1a", 0.2868, 0.7053, 0.9079], ["O", "1a", 0.2962, 0.1875, 0.4095], ["O", "1a", 0.3874, 0.0833, 0.7116], ["O", "1a", 0.5078, 0.9941, 0.0142], ["O", "1a", 0.5267, 0.4704, 0.5243], ["O", "1a", 0.5359, 0.8559, 0.3347], ["O", "1a", 0.7091, 0.7894, 0.6007], ["O", "1a", 0.7291, 0.2757, 0.1258], ["O", "1a", 0.7835, 0.6814, 0.9151], ["O", "1a", 0.8887, 0.6008, 0.2192], ["O", "1a", 0.8913, 0.1029, 0.7037]], "relaxed_in": "r²SCAN+U (U = 2.5 eV on Fe and 2.7 eV on Mo)", "starting_structure": "a calculated one from the Materials Project"}, "values": {"neel_temperature_K": null, "mean_field_temperature_K": null, "curie_weiss_temperature_K": -194, "model_keeps_the_order": false, "magnon_bandwidth_meV": null, "mean_spins_with_what_they_induce_μB": {"Fe": 4.5, "Mo4": 0.79, "Mo3": 1.45, "Mo1": 1.26, "Mo2": 1.31}, "chief_couplings": [{"pair": "Fe–Mo2", "distance_Å": 3.91, "neighbours": 1, "spins": "opposed", "J_meV": -31.2}, {"pair": "Mo3–Mo1", "distance_Å": 3.93, "neighbours": 1, "spins": "parallel", "J_meV": 14.0}, {"pair": "Fe–Mo1", "distance_Å": 3.94, "neighbours": 1, "spins": "opposed", "J_meV": -29.9}, {"pair": "Mo4–Mo3", "distance_Å": 3.96, "neighbours": 1, "spins": "parallel", "J_meV": -9.6}, {"pair": "Mo4–Mo3", "distance_Å": 3.98, "neighbours": 1, "spins": "opposed", "J_meV": -16.4}, {"pair": "Mo4–Mo2", "distance_Å": 3.98, "neighbours": 1, "spins": "opposed", "J_meV": 17.1}, {"pair": "Mo4–Mo2", "distance_Å": 3.98, "neighbours": 1, "spins": "parallel", "J_meV": 2.4}, {"pair": "Mo3–Mo2", "distance_Å": 4.01, "neighbours": 1, "spins": "opposed", "J_meV": -40.0}, {"pair": "Mo1–Mo2", "distance_Å": 4.05, "neighbours": 1, "spins": "opposed", "J_meV": -40.4}, {"pair": "Mo1–Mo2", "distance_Å": 5.64, "neighbours": 1, "spins": "opposed", "J_meV": -21.9}, {"pair": "Mo1–Mo2", "distance_Å": 5.64, "neighbours": 1, "spins": "parallel", "J_meV": 3.8}]}, "ground_state": {"method": "r²SCAN+U", "program": "dft", "energy_above_hull_meV_per_atom": 14, "magnetic_order": "antiferromagnetic"}, "notes_on_the_results": {"notes": ["In this calculation it is an insulator, with a gap of 0.24 eV. That is judged on a k-mesh, between whose points so narrow a gap may close. The moments on O8 (0.16 μB), O13 (0.13 μB) and O15 (0.12 μB) count as induced, and not as spins. Induced moments are by Hirshfeld's partitioning.", "All of one atom's couplings add up to: Fe +38.8, Mo4 +34.3, Mo3 +98.4, Mo1 +133, Mo2 +115 meV. In such a sum each counts as positive where it favours this order. The model fades them out between 7 and 14 Å, and each sum is of the faded ones, though the chief couplings are given whole. Couplings that aren't listed change these sums markedly. In the model, parallel spins lie 85 meV per spin above this order, with the structure held.", "Cooled in UppASD, the model ends in a spiral or canted state, 9.6 meV per spin below this order. That gain is 18.6% of the cooled state's energy. In that state the Mo4–Mo2 pairs at 3.98 Å that are opposed in this order have a mean cosine of +0.58, and the Fe–Mo1 pairs at 3.98 Å that are parallel in this order have a mean cosine of −0.73.", "In a classical Monte Carlo (UppASD) the cooled state orders at 271 K, against 506 K in mean field. Since that state isn't the collinear order that was calculated, neither of its temperatures is given as a value. Couplings from small turns may not hold so far from the calculated order, so they suggest only that turning some spins would lower it.", "The response is on a k-mesh of 48 points, with a smearing of 0.05 eV.", "With the same couplings, quantum spins that all had one S would have mean-field and Curie–Weiss temperatures (S + 1)/S times as large as these classical ones. But the model's moments differ in size, and if the real spins do too, no such factor holds.", "For Cr, Mn, Fe and Ni, r²SCAN's couplings are usually too strong (judging by Alaei et al., arXiv:2504.15764). Classical spins order too low, which partly hides that in the temperature.", "The remaining notes are on the crystal's structure and ground state.", "The crystal's relaxation began in space group C2/m with 25 atoms in the primitive cell, and didn't keep that symmetry."]}, "run_times": {"this_property": ["r²SCAN single point (50 atoms, 3×3×3 k-mesh, spin-polarised, light settings): 1.8 min on 16 vCPUs (AMD EPYC).", "r²SCAN single point with exchange couplings (50 atoms, 48 k-points, spin-polarised): 4.0 min on 60 vCPUs (Intel Xeon).", "UppASD, classical Heisenberg Monte Carlo temperature scan with the model's ground state (10 spins and 890 couplings per cell, supercells of some thousands of spins): 3.5 min on 2 vCPUs (AMD EPYC).", "Together these used 4.6 vCPU-hours."]}}